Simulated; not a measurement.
{"formula": "ZnC4N6", "space_group": "Pnma", "property": "large polarons", "method": {"name": "r²SCAN+rVV10, by Fröhlich's model and Feynman's solution of it, from the band masses, the Born charges and the vibrations at Γ, with the response to a field in r²SCAN", "program": "dft", "known_error": "In our tests on six simple semiconductors and halides, the electrons' coupling lay within 20% of the value that follows from measurements in five (listed by Devreese, arXiv:cond-mat/0004497) and was half of it in CuCl (whose measured phonon we took from memory), and holes, edges of d or f bands and compounds of Pb, Bi or Po weren't tested."}, "notes": ["Masses are in electron masses, at the polar phonons' energy from each band edge, and α is the Fröhlich coupling. The model leaves out short-range forces, which can trap a carrier whatever its α.", "Here k is in the reciprocal vectors of the cell that is given.", "The remaining notes are on the crystal's structure and ground state.", "The gap in r²SCAN+rVV10 is typically 20 to 30% too narrow, by our tests."], "caution": "Some of these results are doubtful; see the notes after them.", "values": {"electron_frohlich_coupling": null, "electron_polaron_binding_meV": null, "electron_polaron_mass_m_e": null, "hole_frohlich_coupling": null, "hole_polaron_binding_meV": null, "hole_polaron_mass_m_e": null, "mean_longitudinal_polar_phonon_meV": null}, "structure": {"cell": {"a": 7.659, "b": 7.6, "c": 11.332}, "sites": [["Zn", "4c", 0.2163, 0.25, 0.1558], ["C", "4c", 0.0643, 0.25, 0.478], ["C", "4c", 0.3627, 0.25, 0.4724], ["C", "8d", 0.2258, 0.1007, 0.7755], ["N", "4c", 0.0042, 0.25, 0.0649], ["N", "4c", 0.1612, 0.25, 0.8039], ["N", "4c", 0.2155, 0.25, 0.5259], ["N", "4c", 0.4188, 0.25, 0.0525], ["N", "8d", 0.2261, 0.0425, 0.2569]], "relaxed_in": "r²SCAN+rVV10", "starting_structure": "a measured one from the Crystallography Open Database"}, "ground_state": {"method": "r²SCAN+rVV10", "program": "dft", "energy_above_hull_meV_per_atom": 293, "magnetic_order": "none"}, "notes_on_the_results": {"notes": ["A vibration at Γ is too near zero to tell whether the crystal would distort. It lies at 17i cm⁻¹, and its kinetic energy is 61% N and 30% C.", "ε∞ is 2.76. What follows is for the undistorted crystal, and leaves out any vibration that stays imaginary with the long wave's own field. By the others, 1/ε∞ − 1/ε₀, as a mean over directions, is 0.121. The longitudinal polar modes that screen most lie between 19 and 291 meV. One mean stands for them only roughly. Of all this, only ε∞ counts as a value.", "Electrons, at a point near k = (0.45, 0.03, 0.06): the conductivity mass is 1.7, and α uses ⟨√m⟩² = 2.3, over 2 bands. Summed over the polar modes, α is 3.70, and with a mean phonon of 43 meV the length √(ħ/2mω) is 6.2 Å. The polaron is bound by 169 meV, and its mass is 6.0. With the band's anisotropy, the coupling is taken to add to the polaron's mass as α = 4.78 would in a round band. The bands' mixing, which is left out, would make the polaron heavier. By direction and band, the masses run from about 0.52 to 14 or more, so one mass stands for them only roughly. Another valley, 0.12 eV further from the gap, is left out. None of these numbers for the electrons counts as a value, since the crystal may distort.", "Holes, at the zone-boundary point k = (0, 0.5, 0.5): their bands are flat in some direction, so they have no mass, and the model doesn't apply."]}, "run_times": {"this_property": ["r²SCAN+rVV10 finite-difference Γ-point phonons with their ground state (44 atoms, 18 k-points): 28 min on 16 vCPUs (AMD EPYC).", "r²SCAN DFPT permittivity and Born charges with their ground state (44 atoms, 18 k-points, 32-point k-mesh for the field's response in a reduced basis): 4.0 min on 16 vCPUs (AMD EPYC).", "r²SCAN+rVV10 single point with band energies, 9 runs (44 atoms, 18 k-points): from 11 s (bands at 1 k-point) to 2.7 min (bands at 393 k-points) on 16 vCPUs, summing to 4.9 min.", "Together these used 9.9 vCPU-hours."]}}